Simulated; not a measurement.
{"formula": "Bi2CuSbO6", "space_group": "P2_1/c", "property": "point defect", "of": {"defect": "N on O's site", "site": ["O", "4e", 0.362, 0.0478, 0.2347]}, "method": {"name": "DD-RSH-CAM supercell at one k-point, with the atoms held where r²SCAN left them after a search in PBEsol, and corrected for its size", "program": "Our DFT code for the hybrid's energies, with VASP 6.6.1 for the search and the defect's orbitals, our DFT code for the band gap and the permittivities, and pydefect 0.10.1 for the correction", "known_error": "Four deep acceptors' levels were 0.4 to 1.2 eV deeper than measured. Those checks against measurement, and any on this hybrid's levels in the notes, took its energies from VASP, and weren't repeated with our DFT code's, which are used here."}, "notes": ["Only the nearest neighbours are listed, so longer bonds may be left out.", "The remaining notes are on the crystal's structure and ground state.", "r²SCAN binds monovalent Cu in oxides too weakly against divalent Cu and the metal, by about 0.1 eV for each Cu atom in our test against measurement. So it makes Cu₂O unstable against CuO and Cu, though the real one is stable.", "r²SCAN puts Cu's and Ag's filled d levels too high, so such a compound's gap is typically 0.8 to 1.5 eV too narrow, and can close.", "With spin–orbit coupling a gap in r²SCAN is usually too narrow, so it needn't be nearer the real one than the gap without."], "caution": "Some of these results are doubtful; see the notes after them.", "structure": {"cell": {"a": 5.828, "b": 6.482, "c": 9.003, "beta": 126.53}, "sites": [["Bi", "4e", 0.257, 0.0576, 0.756], ["Cu", "2a", 0, 0, 0], ["Sb", "2d", 0.5, 0, 0.5], ["O", "4e", 0.1549, 0.1194, 0.4582], ["O", "4e", 0.3316, 0.7179, 0.4405], ["O", "4e", 0.362, 0.0478, 0.2347]], "relaxed_in": "r²SCAN", "starting_structure": "a calculated one from the Alexandria database"}, "values": {"host_band_gap_eV": 3.81, "stable_charges": [0, -1], "further_charges_may_be_stable": true, "transition_levels": [{"charges": "0/-1", "above_valence_band_eV": 2.31, "below_conduction_band_eV": 1.5}]}, "ground_state": {"method": "r²SCAN", "program": "our DFT code", "energy_above_hull_meV_per_atom": 99, "magnetic_order": "none"}, "notes_on_the_results": {"notes": ["Charges from +1 to −1 were calculated, in a supercell of 80 atoms whose images lie 11.1 Å apart. There, at one mean-value k-point, away from Γ, VASP relaxed ten defect structures with PBEsol, and then, with r²SCAN, the best at each charge that the defect held. A relaxation stops, often at its first step in the second functional, once it is predicted to gain under 4 meV more in the first or 8 meV in the second, and that gain is counted. One that runs out of steps may have up to 50 meV left. The size correction (after Kumagai and Oba) uses a static permittivity of 26 to 196 by axis. Of three sites it is on the one that is lowest at a charge of −1, by 0.16 and 0.38 eV in PBEsol. Its other charges were started only there, and on another site its levels may differ.", "VASP then ran DD-RSH-CAM on two of the defect's structures and on the perfect cell, with the atoms held. Those are the states that were stable in r²SCAN or might become so, and the hybrid hasn't tested any other charge. The valence-band top is the perfect cell's highest level, moved by r²SCAN's step from its k-point to the true top, and the gap of 3.8 eV is DD-RSH-CAM's by our DFT code. These values leave out spin–orbit coupling, which narrows the ground state's gap by 0.37 eV. DD-RSH-CAM's share of exact exchange falls from 100% at short range to 16% at long range, which is the inverse of the crystal's electronic permittivity, and is half way between at 0.4 Å. In our tests DD-RSH-CAM gives Cu₂O its measured gap, but makes those of CuCl, CuBr and CuI 0.5 to 0.8 eV too wide. Our DFT code then ran each of VASP's DD-RSH-CAM supercells again, with its own PAW files, starting from VASP's spins, and sought no other spin. The hybrid's energies and forces, the potentials for its size corrections and the perfect cell's levels are all our DFT code's. VASP's runs give only the shapes and heights of the defect's orbitals, which decide whether a state counts, and the atoms' shares of the spin.", "As the Fermi level rises through the gap, the defect's charge goes from 0 to −1. (0/−1) lies 2.31 eV above the valence-band top and 1.50 eV below the conduction-band bottom. No positive state was found to be stable in the gap (but no starting structure put a second hole into the first one's distortion).", "Counting from the valence-band top, the study from r²SCAN's energies, in HSE06's gap of 2.9 eV, has (0/−1) at 0.71 eV. That puts (0/−1) 2.17 eV below HSE06's conduction-band bottom. That study's energy at a charge of 0 isn't plain r²SCAN's, whose self-interaction tends to spread a carrier. The trapped hole's energy is taken from its orbital, as calculated in the same structure without that carrier. That study's figures are by VASP.", "At a charge of −1, it has 1 Cu at 1.90 Å, 1 Sb at 2.04 Å and 2 Bi at 2.24 to 2.38 Å, where O had 1 Cu at 1.92 Å, 1 Sb at 2.04 Å and 1 Bi at 2.28 Å. At a charge of 0, with one unpaired electron and 88% of the atoms' spin on one Cu, it has 1 Cu at 1.89 Å, 1 Sb at 2.05 Å and 2 Bi at 2.26 to 2.37 Å, where O had 1 Cu at 1.92 Å, 1 Sb at 2.04 Å and 1 Bi at 2.28 Å.", "At a charge of 0, DD-RSH-CAM leaves a force of 1.4 eV/Å, net of any in the perfect cell, on an atom, so that state might gain up to some tenths of an eV by relaxing. With self-interaction taken out, the study in r²SCAN traps a hole 0.71 eV from the valence-band top, at a charge of 0. Methods can differ by half an eV or more on such a carrier, even on one structure."]}, "run_times": {"this_property": ["Our DFT code, r²SCAN DFPT permittivity and Born charges with their ground state (20 atoms, 54 k-points, further k-points of its own for the field's response): 41 s on 16 vCPUs (Intel Xeon).", "Our DFT code, RPA@r²SCAN dielectric matrix at one q-point with its ground state (20 atoms, 2 k-points, 1,140 empty bands, 150 eV screening cutoff): 26 s on 16 vCPUs (AMD EPYC).", "Our DFT code, DD-RSH-CAM single point (20 atoms, 36 k-points): 70 s on 16 vCPUs (AMD EPYC).", "Our DFT code, DD-RSH-CAM's screened stand-in single point with band energies (20 atoms, 36 k-points, bands at 4 k-points): 2.7 min on 16 vCPUs (Intel Xeon).", "Our DFT code, r²SCAN single point (20 atoms, 36 k-points): 15 s on 4 vCPUs (AMD EPYC).", "Our DFT code, HSE06 single point with band energies (20 atoms, 36 k-points, bands at 4 k-points): 81 s on 16 vCPUs (AMD EPYC).", "Our DFT code, r²SCAN single point with band energies (20 atoms, 80 k-points, bands at 4 k-points): 35 s on 4 vCPUs (Intel Xeon).", "Our DFT code, r²SCAN DFPT Γ-point phonons, permittivity and Born charges with their ground state (20 atoms, 54 k-points, further k-points of its own for the field's response): 2.1 min on 16 vCPUs (Intel Xeon).", "Our DFT code, r²SCAN DFPT Γ-point phonons with their ground state (20 atoms, 224 k-points): 2.3 min on 16 vCPUs (AMD EPYC).", "pydefect, finite-size charge corrections, 17 runs: 2 to 4 s each on 4 vCPUs, summing to 48 s.", "Our DFT code, DD-RSH-CAM single point of a supercell, 3 runs (80 atoms, 1 k-point): from 3.8 min to 30 min (spin-polarised) on 4 vCPUs (Intel Xeon), summing to 44 min.", "Its runs, timed or not, include those on the perfect crystal, and the semilocal search for the defect's structures."]}}